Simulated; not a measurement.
{"formula": "Ag3Mg4F12", "space_group": "Im-3", "property": "optical response and colour of a metal", "method": {"name": "r²SCAN", "program": "dft", "known_error": "In our tests on 21 metals, its reflectance near 633 nm missed the measured one by 4 percentage points in the median, but by 19 to 28 in copper, TiN and AuAl₂, and in an earlier test by 38 in VN."}, "notes": ["The spectrum is that of independent particles, without local fields or spin–orbit coupling. The free electrons' damping isn't calculated, but taken as 0.1 eV. The transitions between bands are smeared by 0.1 eV, and their lifetimes, which would smooth peaks and dips, are left out.", "A reflectance is a flat surface's at normal incidence, and the colour is that of its mirror reflection in daylight. They and ε are means over polarisations. The film is free-standing and has that mean ε, and the sunlight is AM1.5G. The sphere is far smaller than the wavelength, and a value for a range is a mean over photon energy.", "These are the figures of the magnetic order that is given, and can change much with that order. The plasma energy and colour can be far off if the moments are false.", "The lowest plasmon is taken as the first energy at which ε₁ rises through zero with an ε₂ under 2, or under 5 if that zero is sharp.", "The remaining notes are on the crystal's structure and ground state.", "Without a U, r²SCAN can turn an insulating oxide or halide with moments into a metal.", "r²SCAN can give a metal moments that are too large, or that the real one lacks, and can choose the wrong order."], "caution": "The crystal's structure or ground state is in some doubt; see the notes after the results.", "structure": {"cell": {"a": 7.762}, "sites": [["Ag", "6b", 0, 0.5, 0.5], ["Mg", "8c", 0.25, 0.25, 0.25], ["F", "24g", 0, 0.2131, 0.2924]], "relaxed_in": "r²SCAN", "starting_structure": "a calculated one from the Alexandria database"}, "values": {"unscreened_plasma_energy_of_free_electrons_eV": 0.22, "lowest_plasmon_eV": null, "interband_onset_eV": 2.89, "reflectance_percent": {"450 nm": 9, "550 nm": 6, "633 nm": 5, "650 nm": 5}, "permittivity_at_633_nm": {"ε1": 2.6, "ε2": 0.0}, "interband_ε2": {"0.5 eV": 0.0, "0.75 eV": 0.04, "1 eV": 0.23, "1.25 eV": 0.24, "1.5 eV": 0.57, "2 eV": 0.0, "3 eV": 1.1, "5 eV": 0.16}, "colour_CIELAB": {"L*": 30, "a*": 0, "b*": -8, "C*": 8}, "sunlight_absorbed_by_an_opaque_piece_percent": 94, "daylight_through_a_10_nm_film_percent": 99, "absorption_of_a_small_sphere_in_water_um2_per_um3": {"400 to 700 nm": 2.4, "700 to 1350 nm": 1.2}, "mean_interband_ε2_from_800_to_2500_nm": 0.19}, "ground_state": {"method": "r²SCAN", "program": "dft", "energy_above_hull_meV_per_atom": 22, "magnetic_order": "ferromagnetic", "kind_of_order_is_decided_in_this_method": false}, "notes_on_the_results": {"notes": ["The mean ε₁ doesn't rise through zero between 0.1 and 24 eV, so it has no plasmon there.", "Up to 8 eV, the mean ε₂ of the transitions between bands has local peaks of 0.75 at 1.6 eV and 1.3 at 3.3 eV. It first reaches 1 at 2.89 eV.", "Between 0.5 and 5 eV, a small sphere of it in water absorbs with its most prominent peak at 3.32 eV, where its cross-section for each volume is 15 μm² per μm³ and ε is 2.0 + 1.3i. The sphere's plasmon needs ε₁ near −3.5 and a small ε₂.", "The remaining notes are on the crystal's structure and ground state.", "The magnetic order is undecided, since the lowest states are too close to rank with confidence."]}, "run_times": {"this_property": ["r²SCAN single point with independent-particle optics (19 atoms, 8×8×8 k-mesh, 75 empty bands, spin-polarised): 20 min on 16 vCPUs (AMD EPYC)."]}}